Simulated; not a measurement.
{"formula": "CuZnAl", "space_group": "Imm2", "property": "electric field gradients and quadrupole couplings", "method": {"name": "r²SCAN", "program": "dft", "known_error": "In our tests on 74 crystals, 83 quadrupole couplings of various elements lay typically 10% from the measured ones, and within 25% four times in five, though small ones can be far off."}, "notes": ["The gradients are for atoms at rest. Vzz is the tensor's principal value of largest size. A coupling is the size of eQVzz/h, for the isotope's tabulated quadrupole moment Q (Stone, IAEA, INDC(NDS)-0833, 2021)."], "caution": "Some of these results are doubtful; see the notes after them.", "values": {"sites": {"Cu": {"Vzz_1e21_V_per_m2": -1.64, "asymmetry": 0.72, "Vzz_axis": "along c (along its bonds to Al and Zn)", "isotope": "63Cu", "quadrupole_coupling_size_MHz": 8.71, "highest_NQR_line_MHz": 4.72}, "Zn": {"Vzz_1e21_V_per_m2": -2.99, "asymmetry": 0.67, "isotope": "67Zn", "quadrupole_coupling_size_MHz": 8.83, "highest_NQR_line_MHz": 2.47}, "Al": {"Vzz_1e21_V_per_m2": -1.29, "asymmetry": 0.39, "isotope": "27Al", "quadrupole_coupling_size_MHz": 4.56, "highest_NQR_line_MHz": 1.33}}}, "structure": {"cell": {"a": 2.92, "b": 3.564, "c": 7.784}, "sites": [["Cu", "2a", 0, 0, 0], ["Zn", "2a", 0, 0, 0.3348], ["Al", "2a", 0, 0, 0.6628]], "relaxed_in": "r²SCAN", "starting_structure": "a calculated one from the Alexandria database"}, "ground_state": {"method": "r²SCAN", "program": "dft", "energy_above_hull_meV_per_atom": 93, "magnetic_order": "none"}, "notes_on_the_results": {"notes": ["By Löwdin's projections, Cu's d orbitals hold 9.74 electrons, and dxy + dx²−y² − (dxz + dyz)/2 − dz² is +0.02, with z along the axis of Vzz. These counts move charge from anions to cations, so they compare only between sites with like neighbours, and to about 0.03 electron. A positive imbalance makes Vzz more positive, but uneven p orbitals, which aren't counted, often outweigh it.", "At Zn and Al, a coarser mesh of k-points may change the gradient by up to a quarter, or by 0.04 × 10²¹ V/m² where it is small."]}, "run_times": {"this_property": ["r²SCAN single point with electric field gradients (3 atoms, 25,600 k-points): 32 s on 16 vCPUs (Intel Xeon).", "r²SCAN single point with electric field gradients (3 atoms, 10,240 k-points): 81 s on 4 vCPUs (Intel Xeon).", "r²SCAN single point (3 atoms, 6,000 k-points): 70 s on 4 vCPUs (Intel Xeon).", "Together these used 19 vCPU-minutes."]}}